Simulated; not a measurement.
{"formula": "Hg5Te4Se", "space_group": "R3m", "property": "Bader charges", "method": {"name": "r²SCAN+rVV10, with Bader's analysis of the density", "program": "our DFT code", "known_error": "In our tests on over 100 crystals, our DFT code's and VASP's mean charges of an element differed by 0.01 e in the median, and by about 0.3 e at most, in perchlorates, where our DFT code's match a calculation with all the electrons."}, "notes": ["Sites are numbered by element in the order of the structure's list, and are given only where an element's atoms differ by 0.05 e or more.", "A Bader charge is not an oxidation state: in a salt it's usually smaller, and in an alloy it also counts how the atoms share the space.", "Our own script averages the atoms' charges, and gives any maximum of the density on a bond between two like atoms of a non-metal or metalloid to those atoms.", "Electrons between the atoms, as in an electride, count as an atom's unless the density has a maximum there.", "The values leave out spin–orbit coupling."], "caution": "The crystal's structure or ground state is in some doubt; see the notes after the results.", "structure": {"cell": {"a": 4.564, "c": 55.823}, "sites": [["Hg", "3a", 0, 0, 0], ["Hg", "3a", 0, 0, 0.1968], ["Hg", "3a", 0, 0, 0.3942], ["Hg", "3a", 0, 0, 0.5983], ["Hg", "3a", 0, 0, 0.7953], ["Te", "3a", 0, 0, 0.1464], ["Te", "3a", 0, 0, 0.5478], ["Te", "3a", 0, 0, 0.7449], ["Te", "3a", 0, 0, 0.9492], ["Se", "3a", 0, 0, 0.3464]], "relaxed_in": "r²SCAN+rVV10", "starting_structure": "a calculated one from the Alexandria database"}, "values": {"mean_charges_e": {"Hg": 0.22, "Te": -0.16, "Se": -0.44}, "charges_of_unlike_sites_e": {"Hg1": 0.38, "Hg2": 0.16, "Hg3": 0.22, "Hg4": 0.16, "Hg5": 0.16}, "mean_basin_volumes_Å3": {"Hg": 29.5, "Te": 38.9, "Se": 32.7}}, "ground_state": {"method": "r²SCAN+rVV10", "program": "our DFT code", "energy_above_hull_meV_per_atom": 14, "magnetic_order": "none"}, "notes_on_the_results": {"notes": ["The remaining notes are on the crystal's structure and ground state.", "The ground state's bands, in r²SCAN+rVV10, touch or overlap only slightly, and that functional can close a real gap."]}, "run_times": {"this_property": ["Our DFT code, r²SCAN+rVV10 single point with Bader charges (10 atoms, 289 k-points): 23 s on 16 vCPUs (AMD EPYC)."]}}